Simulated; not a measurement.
{"material": "amorphous Ti₀.₉Al₀.₁O₁.₉₅ on Ga₂AsSb", "family": "amorphous insulators on silicon, germanium and other cubic channels", "design": {"channel": "Ga2AsSb", "host": "Ti", "guest": "Al", "share": 0.1, "nitrogen": 0}, "what": "one cell of amorphous Ti₀.₉Al₀.₁O₁.₉₅", "formula": "Al4Ti32O70", "method": "Quenched from the melt with the learned potential PET-MAD, which also gave the vibrations, and relaxed with its cell in r²SCAN (our DFT code). The gap with vibrations is from one snapshot, so its difference from the gap at rest is noisy. A gap is at Γ. It passes over one filled level for every 20 anions, and up to as many empty ones that are spread over fewer than ten atoms. The number of empty levels that are passed over is 0 in r²SCAN, 0 in HSE06, and in dielectric-dependent PBE0 0 at rest and 2 in the snapshot. So those four gaps may not all end on the same level. With no empty level passed over in each, and the same filled ones, the gaps would be 3.46, 4.67, 5.30 and 4.58 eV. Our DFT code is version 0.2.0, and VASP is version 6.6.1, in our patched build r10. PET-MAD gives forces in two ways, as the gradient of its energy and by a quicker direct prediction, which needn't agree with it. This cell was quenched with the gradient, and the glasses in the method's own check against measurements with the direct forces. The optical permittivity is from r²SCAN in VASP.", "check_against_measurements": {"summary": "This method failed its check, against internal photoemission from one group on 12 channels and photoemission from seven groups on silicon. Between channels, a change in the insulator's conduction edge over the channel's valence edge was 0.68 eV off (root mean square), where 0.5 was allowed and predicting no change gives 0.70. A change of insulator was 0.69 eV off for electrons, against 0.64, and 0.87 for holes, against 0.92. Without silica, both were about twice as far off as predicting no change. Against internal photoemission, the conduction edges of insulators other than silica lay 0.5 eV too low on silicon, on average, and 0.5 eV too high on germanium. Barriers for holes were 0.7 eV too high on average, and Al₂O₃'s and HfO₂'s on silicon 0.9 to 2.3 eV too high. Nine of the alloy channels weren't compared, SiGe among them. The channel's gap, which the barrier for electrons subtracts, is unchecked, as are the density, the permittivity and the bonds.", "properties": {}}, "caveats": ["By our own rule, a cell is partly crystallised if its cations' strongest Bragg peak is over half a perfect crystal's. Glassy ones have 0.15 to 0.4 of it, and some lie between.", "The hybrid's gaps of these glasses can miss those of real films by about 2 eV either way. Silica's is 9.9 eV against a measured 8.9 (Afanas'ev and Stesmans, 2000)."], "quench_ps": 14.4, "partly_crystallised": false, "density_g_cm3": 3.116, "optical_permittivity_zz": 4.235, "gap_ev": {"r2scan": 3.457, "hse06": 4.67, "dielectric_dependent_pbe0": 5.304, "dielectric_dependent_pbe0_with_vibrations": 4.914}, "cations": {"Al": {"anions_around": 4.5, "median_bond_angstrom": 1.815}, "Ti": {"anions_around": 5.062, "median_bond_angstrom": 1.888}}, "largest_force_left_ev_angstrom": 0.02, "structure_from_learned_potential": {"lattice_angstrom": [[11.414, 0.0, 0.0], [0.0, 11.414, 0.0], [0.0, 0.0, 11.414]], "sites_fractional": [["O", 0.448, 0.2451, 0.6791], ["Al", 0.5765, 0.9464, 0.3486], ["Ti", 0.5207, 0.1249, 0.566], ["Ti", 0.1244, 0.1996, 0.3459], ["Ti", 0.4935, 0.6612, 0.9549], ["Ti", 0.4733, 0.7365, 0.721], ["O", 0.6274, 0.4049, 0.6877], ["O", 0.6044, 0.5851, 0.203], ["O", 0.3321, 0.0172, 0.8512], ["O", 0.9623, 0.2997, 0.9459], ["O", 0.1083, 0.0968, 0.9771], ["O", 0.4235, 0.4393, 0.8344], ["O", 0.7284, 0.9102, 0.0936], ["Ti", 0.1612, 0.752, 0.1038], ["O", 0.6726, 0.0556, 0.2891], ["Ti", 0.9878, 0.3931, 0.2478], ["Al", 0.4402, 0.1268, 0.0219], ["Ti", 0.6856, 0.5377, 0.6285], ["Al", 0.9724, 0.0915, 0.5993], ["Ti", 0.7612, 0.062, 0.7446], ["O", 0.2848, 0.2008, 0.3312], ["O", 0.5464, 0.9676, 0.5008], ["O", 0.479, 0.1563, 0.1776], ["O", 0.9618, 0.0329, 0.7815], ["O", 0.0119, 0.7178, 0.1584], ["Ti", 0.3196, 0.6681, 0.3619], ["Ti", 0.5972, 0.2103, 0.2675], ["O", 0.9879, 0.5515, 0.5766], ["O", 0.1416, 0.8716, 0.8338], ["Ti", 0.0398, 0.445, 0.9509], ["O", 0.5714, 0.647, 0.6352], ["O", 0.0383, 0.2224, 0.2097], ["O", 0.7971, 0.5734, 0.7393], ["O", 0.1993, 0.2056, 0.7546], ["O", 0.7343, 0.9348, 0.8389], ["Ti", 0.3266, 0.0726, 0.2462], ["O", 0.8009, 0.1792, 0.8559], ["Ti", 0.6776, 0.7317, 0.1698], ["Ti", 0.1019, 0.5023, 0.4813], ["O", 0.3921, 0.3512, 0.1241], ["O", 0.2098, 0.6181, 0.4618], ["O", 0.9422, 0.7635, 0.7288], ["O", 0.9198, 0.0014, 0.2372], ["Ti", 0.0406, 0.0487, 0.1395], ["Ti", 0.7553, 0.2799, 0.9843], ["O", 0.1826, 0.3976, 0.5736], ["O", 0.0217, 0.4582, 0.1135], ["O", 0.1059, 0.9104, 0.0853], ["O", 0.5433, 0.8052, 0.8433], ["Ti", 0.7802, 0.5775, 0.9272], ["O", 0.8253, 0.0524, 0.6017], ["O", 0.0847, 0.3527, 0.3816], ["O", 0.396, 0.2301, 0.9117], ["O", 0.6351, 0.8197, 0.2917], ["O", 0.9001, 0.0823, 0.0408], ["O", 0.6118, 0.5849, 0.897], ["O", 0.7727, 0.6876, 0.0346], ["Ti", 0.35, 0.392, 0.9738], ["O", 0.6135, 0.2943, 0.9248], ["Ti", 0.969, 0.1415, 0.9071], ["Ti", 0.9741, 0.6102, 0.7318], ["O", 0.1979, 0.4021, 0.9593], ["O", 0.3735, 0.6633, 0.8275], ["O", 0.1377, 0.6506, 0.7427], ["Ti", 0.2159, 0.7167, 0.8551], ["O", 0.5506, 0.0318, 0.9748], ["O", 0.3139, 0.0536, 0.0819], ["O", 0.7082, 0.5142, 0.4665], ["O", 0.0021, 0.8142, 0.3886], ["O", 0.5959, 0.3773, 0.2635], ["O", 0.5543, 0.7698, 0.0595], ["Ti", 0.5279, 0.335, 0.7906], ["Ti", 0.4701, 0.4743, 0.1913], ["Ti", 0.0863, 0.9398, 0.432], ["O", 0.4239, 0.7642, 0.4333], ["O", 0.7232, 0.2021, 0.1309], ["O", 0.7782, 0.4362, 0.0021], ["O", 0.0162, 0.5454, 0.3337], ["O", 0.0504, 0.4405, 0.7803], ["O", 0.4228, 0.9737, 0.319], ["O", 0.3734, 0.8339, 0.6518], ["O", 0.6179, 0.108, 0.6906], ["O", 0.8322, 0.3996, 0.2763], ["O", 0.1561, 0.0332, 0.2725], ["Ti", 0.7148, 0.5019, 0.3107], ["Ti", 0.6294, 0.9022, 0.9538], ["Al", 0.0215, 0.8927, 0.7376], ["Ti", 0.3382, 0.1419, 0.7528], ["O", 0.555, 0.1978, 0.4244], ["O", 0.2851, 0.8196, 0.9957], ["O", 0.3858, 0.5321, 0.3078], ["O", 0.7994, 0.6495, 0.2759], ["O", 0.0401, 0.1073, 0.4522], ["O", 0.9464, 0.5772, 0.9032], ["Ti", 0.2239, 0.9629, 0.9566], ["Ti", 0.3845, 0.9024, 0.5093], ["O", 0.9898, 0.2356, 0.6478], ["O", 0.4176, 0.5483, 0.0464], ["Ti", 0.7837, 0.0396, 0.163], ["O", 0.0507, 0.9506, 0.5953], ["Ti", 0.1086, 0.3253, 0.6909], ["Ti", 0.9557, 0.6888, 0.2968], ["O", 0.2335, 0.9003, 0.4528], ["O", 0.249, 0.7286, 0.2319], ["O", 0.1565, 0.6418, 0.9827], ["O", 0.3703, 0.0623, 0.6004]]}, "structure_after_r2scan": {"lattice_angstrom": [[11.635, -0.018, 0.104], [-0.018, 11.304, -0.236], [0.104, -0.236, 11.188]], "sites_fractional": [["O", 0.433, 0.2441, 0.6653], ["Al", 0.5808, 0.9483, 0.3521], ["Ti", 0.5189, 0.1213, 0.5715], ["Ti", 0.1277, 0.1975, 0.3594], ["Ti", 0.4936, 0.6673, 0.9574], ["Ti", 0.4714, 0.7305, 0.7192], ["O", 0.6412, 0.3905, 0.6812], ["O", 0.6039, 0.577, 0.2024], ["O", 0.3215, 0.0111, 0.8439], ["O", 0.0262, 0.2984, 0.8963], ["O", 0.1059, 0.0855, 0.9827], ["O", 0.4467, 0.4339, 0.8183], ["O", 0.725, 0.9334, 0.0787], ["Ti", 0.16, 0.7501, 0.1024], ["O", 0.676, 0.0597, 0.2984], ["Ti", 0.9922, 0.3894, 0.2455], ["Al", 0.4335, 0.1644, 0.0373], ["Ti", 0.6897, 0.5303, 0.63], ["Al", 0.9699, 0.0889, 0.6091], ["Ti", 0.756, 0.0795, 0.7487], ["O", 0.2855, 0.1972, 0.3485], ["O", 0.5503, 0.9615, 0.5082], ["O", 0.4748, 0.1524, 0.2006], ["O", 0.9626, 0.04, 0.7817], ["O", 0.0123, 0.7045, 0.1502], ["Ti", 0.3155, 0.6546, 0.3568], ["Ti", 0.596, 0.2086, 0.2787], ["O", 0.9775, 0.5608, 0.5713], ["O", 0.1393, 0.872, 0.8398], ["Ti", 0.063, 0.4773, 0.9433], ["O", 0.5739, 0.6356, 0.6365], ["O", 0.0501, 0.2164, 0.2166], ["O", 0.797, 0.5732, 0.7437], ["O", 0.1862, 0.1886, 0.7373], ["O", 0.7128, 0.955, 0.8338], ["Ti", 0.3275, 0.0679, 0.2561], ["O", 0.8098, 0.1945, 0.867], ["Ti", 0.6736, 0.7225, 0.1716], ["Ti", 0.0994, 0.4973, 0.4916], ["O", 0.4185, 0.3283, 0.0939], ["O", 0.2129, 0.6064, 0.4642], ["O", 0.9346, 0.7738, 0.7378], ["O", 0.9185, 0.9953, 0.2344], ["Ti", 0.0391, 0.0509, 0.146], ["Ti", 0.7358, 0.2794, 0.9918], ["O", 0.1636, 0.3956, 0.5922], ["O", 0.0255, 0.4372, 0.1001], ["O", 0.1103, 0.9059, 0.0952], ["O", 0.5333, 0.809, 0.8468], ["Ti", 0.7833, 0.5778, 0.929], ["O", 0.8216, 0.0542, 0.6062], ["O", 0.0812, 0.353, 0.3867], ["O", 0.3867, 0.2271, 0.8953], ["O", 0.6472, 0.8233, 0.2941], ["O", 0.9052, 0.116, 0.0575], ["O", 0.6143, 0.593, 0.9033], ["O", 0.7719, 0.695, 0.0409], ["Ti", 0.3636, 0.3984, 0.9496], ["O", 0.6008, 0.2868, 0.9274], ["Ti", 0.9788, 0.1512, 0.9116], ["Ti", 0.9666, 0.6194, 0.7306], ["O", 0.2168, 0.4219, 0.9287], ["O", 0.3737, 0.6563, 0.8238], ["O", 0.1339, 0.6625, 0.7287], ["Ti", 0.2173, 0.7194, 0.8427], ["O", 0.5307, 0.0475, 0.9844], ["O", 0.3114, 0.0704, 0.0876], ["O", 0.7168, 0.5071, 0.4658], ["O", 0.0075, 0.8108, 0.3832], ["O", 0.5962, 0.3754, 0.2666], ["O", 0.5536, 0.7768, 0.0668], ["Ti", 0.5386, 0.3119, 0.7723], ["Ti", 0.477, 0.464, 0.1829], ["Ti", 0.0916, 0.9365, 0.4327], ["O", 0.4215, 0.7509, 0.4231], ["O", 0.7093, 0.2019, 0.1372], ["O", 0.78, 0.433, 0.9994], ["O", 0.0199, 0.5424, 0.3284], ["O", 0.0414, 0.467, 0.7768], ["O", 0.4267, 0.9684, 0.3267], ["O", 0.3721, 0.8216, 0.6485], ["O", 0.6155, 0.1433, 0.7044], ["O", 0.8374, 0.3895, 0.2682], ["O", 0.1579, 0.0301, 0.2813], ["Ti", 0.7211, 0.4948, 0.307], ["Ti", 0.6121, 0.9204, 0.9561], ["Al", 0.0238, 0.8956, 0.7436], ["Ti", 0.3266, 0.1383, 0.7494], ["O", 0.552, 0.1998, 0.4384], ["O", 0.2849, 0.8145, 0.9947], ["O", 0.3798, 0.5141, 0.2947], ["O", 0.7996, 0.6403, 0.2742], ["O", 0.0413, 0.105, 0.4613], ["O", 0.9416, 0.5939, 0.9118], ["Ti", 0.2285, 0.9648, 0.9637], ["Ti", 0.3846, 0.8951, 0.5054], ["O", 0.9748, 0.2418, 0.6493], ["O", 0.4217, 0.5426, 0.0448], ["Ti", 0.7859, 0.0487, 0.1652], ["O", 0.0492, 0.9469, 0.5976], ["Ti", 0.0893, 0.32, 0.7134], ["Ti", 0.9552, 0.6827, 0.2924], ["O", 0.2356, 0.8923, 0.4536], ["O", 0.2442, 0.7191, 0.2297], ["O", 0.1526, 0.6362, 0.9688], ["O", 0.3708, 0.0502, 0.5988]]}, "run_times": ["r²SCAN and HSE06 on the channel's crystal in our DFT code (8 atoms): 91 s on 16 vCPUs (AMD EPYC).", "melt and quench of the insulator on the channel with PET-MAD, 10 runs (262 atoms): 680 to 1,458 s each on 16 vCPUs (AMD EPYC, Intel Xeon).", "r²SCAN relaxation of the stack in our DFT code, 10 runs (262 atoms): 291 to 994 s each on 16 vCPUs (AMD EPYC, Intel Xeon).", "melt, quench and vibrations of the glass with PET-MAD, on its energy's gradient, 6 runs (106 atoms): 1,972 to 2,192 s each on 4 vCPUs (Intel Xeon).", "r²SCAN relaxation of the glass in our DFT code, 6 runs (106 atoms): 150 to 600 s each on 16 vCPUs (AMD EPYC).", "levels of the glass in our DFT code, once with HSE06 and twice with dielectric-dependent PBE0, 6 runs (106 atoms): 259 to 404 s each on 16 vCPUs (AMD EPYC)."]}